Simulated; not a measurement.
{"material": "rutile TiO₂ with 2 Sr for Ti and 2 O vacancies in 8 formula units, in the lowest arrangement found, stress-free", "wanted": "its energy against competing phases", "series": ["rutile TiO₂ with 2 M for Ti and 2 O vacancies in 8 formula units, in the lowest arrangement found, stress-free: M changes", "rutile TiO₂ with n times 1 Sr for Ti and 1 O vacancy, in the lowest arrangement found, stress-free: the share changes"], "method": "Plane-wave PAW DFT in VASP 6.6.1 (a patched build, r10), at 0 K and without spin, in a neutral periodic cell, Ti₆Sr₂O₁₄. It has a cutoff of 600 eV, mostly the GW potentials, a correction for Pulay stress, and 16 k-points, moved a quarter of a step off Γ. The learned potential PET-MAD relaxed all 96 distinct arrangements of the added and missing atoms. It then searched for distortions from 222 shaken starts, and PBEsol relaxed its lowest 3 minima and went on from the lowest. The arrangements had two searches, of which the second and longer favoured symmetric ones, and replaced the first only if PBEsol put it 3 meV per formula unit lower. As the cell repeats, its added Sr atoms form endless sheets of sites under 4.7 Å apart. Each functional relaxed the atoms and the lattice itself, and went on downhill wherever a vibration at Γ was unstable, alone or with a strain, whose stiffness was taken from the learned potential. So only distortions with this cell's period were tried. Each other phase has its own search and relaxations, in a cell and on a k-mesh of its own. The α-PbO₂-type and brookite cells had no test of their vibrations in DFT. HSE06's energies are for the r²SCAN+rVV10 structures, as PBEsol's on a fine k-mesh plus the hybrid's change from it on a coarse one.", "definitions": "A formula unit is that of the undoped host, TiO₂, with its share of any added or missing atoms. Energies have no zero-point or thermal part, and no surfaces. A cell's framework is the bonds of the cations on Ti's sites, up to 1.3 times each one's mean length. The cell counts as its phase while it keeps most of the ideal framework's bonds, gains few others, and keeps roughly its shape, so it may be tilted, distorted, or rebuilt around a dopant. Coordinations are Hoppe's effective ones.", "known_errors": ["Against measurements, where the first method is judged by marks that were set beforehand.", "The enthalpy from undoped rutile to anatase, brookite and α-PbO₂-type TiO₂, in r²SCAN+rVV10, PBEsol, the LDA and HSE06: 3 changes are off by 169%, 287%, 240% and 305% of their mean size (mark 50%); the sign is right in 0, 0, 0 and 0 of 3 (mark 100%). That misses.", "Every method here puts undoped anatase, brookite and α-PbO₂-type TiO₂ below rutile, though all three are measured to lie above it.", "In four cases, finer k-meshes moved these energies by up to 1.5 meV per formula unit (6% of that difference), and HSE06's by up to 4 meV (1% of that one).", "A doped cell is one arrangement, and not an average over them. So the arrangement, and the cell's shape, can decide the sign of a change, and of a trend with the share.", "The learned potential slightly favours polar forms. Of the first 135 cells that were searched again from another seed, two ended lower, by 1 and 4 meV per formula unit. "], "doubts": ["Some of these results are doubtful; see the notes after them."], "the anatase phase's energy over the rutile one's, in meV per formula unit": {"r²SCAN+rVV10": -66.5, "PBEsol": -100.9, "LDA": -67.3, "HSE06": -137.8, "methods_agree_on_the_sign": "yes"}, "the α-PbO₂-type phase's energy over the rutile one's, in meV per formula unit": {"r²SCAN+rVV10": 55.5, "PBEsol": 64.2, "LDA": 55.7, "HSE06": 74.6, "methods_agree_on_the_sign": "yes"}, "the brookite phase's energy over the rutile one's, in meV per formula unit": {"r²SCAN+rVV10": -93.1, "PBEsol": -110.3, "LDA": -104.6, "HSE06": -133.5, "methods_agree_on_the_sign": "yes"}, "changes": {"from": "rutile TiO₂, stress-free", "the anatase phase's energy over the rutile one's, in meV per formula unit": {"r²SCAN+rVV10": -62.2, "PBEsol": -38.1, "LDA": -32.7, "HSE06": -46.5, "methods_agree_on_the_sign": "yes"}, "the α-PbO₂-type phase's energy over the rutile one's, in meV per formula unit": {"r²SCAN+rVV10": 82.1, "PBEsol": 86.6, "LDA": 84.2, "HSE06": 80.8, "methods_agree_on_the_sign": "yes"}, "the brookite phase's energy over the rutile one's, in meV per formula unit": {"r²SCAN+rVV10": -77.4, "PBEsol": -69.0, "LDA": -73.2, "HSE06": -92.7, "methods_agree_on_the_sign": "yes"}}, "each_phase_in_r²SCAN+rVV10": {"rutile": {"space_group": "P1", "a_b_c_A": [4.884, 4.645, 3.244], "volume_per_formula_unit_A3": 35.85, "mean_bond_A_and_coordination": {"Ti": [1.879, 4.5], "Sr": [2.518, 6.5]}, "framework's_bonds": {"ideal": 42, "lost": 3, "new": 6}, "largest_shift_from_an_ideal_site_A": 1.45, "HSE06_gap_eV": 4.72}, "anatase": {"space_group": "P-1", "a_b_c_A": [3.913, 3.695, 10.85], "volume_per_formula_unit_A3": 38.93, "mean_bond_A_and_coordination": {"Ti": [1.87, 4.5], "Sr": [2.474, 5.9]}, "framework's_bonds": {"ideal": 42, "lost": 0, "new": 2}, "largest_shift_from_an_ideal_site_A": 1.41, "HSE06_gap_eV": 4.22}, "α-PbO₂-type": {"space_group": "P1", "a_b_c_A": [4.677, 5.859, 5.171], "volume_per_formula_unit_A3": 35.23, "mean_bond_A_and_coordination": {"Ti": [1.882, 4.6], "Sr": [2.525, 6.7]}, "framework's_bonds": {"ideal": 42, "lost": 1, "new": 4}, "largest_shift_from_an_ideal_site_A": 1.05, "HSE06_gap_eV": 4.4}, "brookite": {"space_group": "P2_1", "a_b_c_A": [11.05, 5.416, 5.247], "volume_per_formula_unit_A3": 38.41, "mean_bond_A_and_coordination": {"Ti": [1.917, 5.2], "Sr": [2.444, 4.8]}, "framework's_bonds": {"ideal": 42, "lost": 2, "new": 4}, "largest_shift_from_an_ideal_site_A": 1.32, "HSE06_gap_eV": 4.49}}, "notes_on_the_results": {"doubts": ["From some starts the learned potential relaxed the rutile cell into another structure, which it put about 178 meV per formula unit lower, so that cell is probably only metastable.", "The rutile cell is partly rebuilt, since its framework has 6 bonds that the ideal phase lacks.", "The rutile cell is at the edge of what counts as that phase, since in r²SCAN+rVV10 and the LDA its bonds or its shape have changed by more than the search itself allowed.", "The functionals end in different forms of the rutile cell, whose framework's bonds number 45 in r²SCAN+rVV10, 43 in PBEsol and 46 in the LDA.", "From some starts the learned potential relaxed the anatase cell into another structure, which it put about 179 meV per formula unit lower, so that cell is probably only metastable.", "The anatase cell is partly rebuilt, since its framework has 2 bonds that the ideal phase lacks.", "From some starts the learned potential relaxed the α-PbO₂-type cell into another structure, which it put about 261 meV per formula unit lower, so that cell is probably only metastable.", "The α-PbO₂-type cell is partly rebuilt, since its framework has 4 bonds that the ideal phase lacks.", "From some starts the learned potential relaxed the brookite cell into another structure, which it put about 150 meV per formula unit lower, so that cell is probably only metastable.", "The brookite cell is partly rebuilt, since its framework has 4 bonds that the ideal phase lacks."]}, "run_times": ["a search with the learned potential PET-MAD, 4 runs (22 atoms): 257 to 495 s each on 16 vCPUs (AMD EPYC).", "a search with the learned potential PET-MAD, 4 runs (22 atoms): 279 to 533 s each on 32 vCPUs (AMD EPYC).", "PBEsol permittivity and Born charges by perturbation theory in Quantum ESPRESSO (22 atoms): 5,322 s on 16 vCPUs (AMD EPYC).", "PBEsol forces on displaced atoms in Quantum ESPRESSO, 3 runs (22 atoms): 1,061 to 1,196 s each on 16 vCPUs (AMD EPYC).", "a relaxation with the learned potential PET-MAD, 4 runs (22 atoms): 34 to 56 s each on 8 vCPUs (AMD EPYC, Intel Xeon)."]}